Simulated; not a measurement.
{"formula": "Fe8Ir", "space_group": "I4/mmm", "property": "relaxed structure and formation energy", "method": {"name": "r²SCAN", "program": "dft", "known_error": "On magnetic metals in our tests, it missed measured formation enthalpies by 0.08 eV per atom and volumes by 2% on average. Its competing phases and elements may have used one too. Put on one zero, their energies agreed within 0.13 meV per atom in nine of ten, but about one magnetic run in fifty ended in another state."}, "notes": ["A learned potential took the relaxation's first steps, and DFT finished it. No distortion of lower symmetry was looked for, except any that an order of spins or orbitals brings, so the crystal may be unstable against one.", "The values with spin–orbit coupling rest on a further run, with no atom moved and the spins started along c. All the others leave it out.", "The hull is built from a list of measured and predicted phases of these elements, in the same method. Most of those were relaxed by a learned potential and then loosely by DFT, which in a few left the potential's cell as it was.", "In our tests the cohesive energies of 22 transition metals missed by 0.4 eV per atom on average, and a compound carries its elements' errors in proportion.", "The states at the Fermi level are averaged over about 0.1 eV.", "A label such as Fe1 counts that element's sites, in the structure's order.", "The formation energy is relative to ferromagnetic bcc Fe and fcc Ir.", "Our list of phases has no other structure of this formula, so none was compared.", "r²SCAN puts the magnetic metals Cr, Fe and Co too low in energy beside many of their compounds, so one that has been made can seem unstable, most of all where that element is among its competing phases. In our tests, the formation energies of CoSb, Co₂P, Zr₂Co, HfCo₂, FeGe, FeSi and Cr₃Si lay about 0.1 to 0.2 eV per atom above measured ones, but those of Pt's alloys with Cr or Fe (CrPt₃, FePt, FePt₃ and Fe₃Pt) lay about as far below.", "r²SCAN can give a metal moments that are too large, or that the real one lacks, and can choose the wrong order."], "values": {"formation_energy_eV_per_atom": -0.079, "energy_above_hull_meV_per_atom": 6, "cohesive_energy_eV_per_atom": 5.02, "band_gap_eV": 0.0, "states_at_fermi_level_per_eV_per_atom": 0.67, "unenhanced_sommerfeld_coefficient_mJ_per_K2_per_mol_of_atoms": 1.59, "density_g_per_cm3": 9.67, "volume_Å3_per_atom": 12.19, "magnetic_order": "ferromagnetic", "kind_of_order_is_decided_in_this_method": true, "net_moment_μB_per_formula_unit": 22.53, "formation_energy_with_spin_orbit_eV_per_atom": -0.08, "band_gap_with_spin_orbit_eV": 0.0, "states_at_fermi_level_with_spin_orbit_per_eV_per_atom": 0.71, "dimensions_of_bonding": 3, "is_polar": false, "nearest_neighbours_Å": {"Fe–Fe": 2.44, "Fe–Ir": 2.55}, "neighbours": {"Fe1": "12 Fe (6 at 2.44 to 2.52 and 6 at 2.87 to 2.96 Å) and 2 Ir at 2.55 Å", "Fe2": "13 Fe (8 at 2.49 to 2.52 and 5 at 2.86 to 2.89 Å) and 1 Ir at 2.92 Å", "Ir": "12 Fe (8 at 2.55 and 4 at 2.92 Å) and 2 Ir at 2.89 Å"}, "lowest_mixture_of_other_formulas": [{"formula": "Fe7Ir", "space_group": "Im-3m", "share_of_atoms": 0.778, "formation_energy_eV_per_atom": -0.096, "structure_is_by_analogy": true}, {"formula": "Fe15Ir", "space_group": "Pm-3m", "share_of_atoms": 0.222, "formation_energy_eV_per_atom": -0.048, "structure_is_by_analogy": true}], "energy_above_that_mixture_meV_per_atom": 6}, "structure": {"cell": {"a": 8.709, "c": 2.894}, "sites": [["Fe", "8h", 0.33, 0.33, 0], ["Fe", "8i", 0.3355, 0, 0], ["Ir", "2a", 0, 0, 0]], "relaxed_in": "r²SCAN", "before_relaxation": {"source": "a calculated one from the Alexandria database", "space_group": "I4/mmm", "cell": {"a": 8.716, "c": 2.859}, "sites": [["Fe", "8h", 0.3293, 0.3293, 0], ["Fe", "8i", 0.3351, 0, 0], ["Ir", "2a", 0, 0, 0]]}}, "notes_on_the_results": {"notes": ["The relaxed crystal is itself among the listed phases, one from Alexandria."]}, "run_times": {"relaxation_and_ground_state": ["The learned potential PET-OMat, first guess at the structure, which DFT may not use (9 atoms): 9 s on 4 vCPUs (AMD EPYC).", "r²SCAN single point, 6 runs (9 atoms): from 8 s (648 k-points, light settings) to 27 s (768 k-points, spin-polarised) on 4 vCPUs, summing to 1.8 min.", "r²SCAN single point, 11 runs (spin-polarised): from 11 s (18 atoms, 324 k-points, light settings) to 1.8 min (36 atoms, 216 k-points) on 16 vCPUs (AMD EPYC), summing to 5.5 min.", "r²SCAN relaxation, 6 runs (spin-polarised): from 10 s (9 atoms, 375 k-points, 6 steps) to 77 s (36 atoms, 90 k-points, 7 steps) on 16 vCPUs (AMD EPYC), summing to 3.7 min.", "r²SCAN single point (9 atoms, 648 k-points, spin-polarised, light settings): 40 s on 4 vCPUs (AMD EPYC).", "r²SCAN single point with band energies (9 atoms, 768 k-points, bands at 230 k-points, spin-polarised): 15 s on 16 vCPUs (AMD EPYC).", "r²SCAN single point with density of states (9 atoms, 192 k-points, 1,536-point k-mesh for the density of states, spin-polarised): 12 s on 16 vCPUs (AMD EPYC).", "r²SCAN+SOC single point with density of states (9 atoms, 192 k-points, 1,536-point k-mesh for the density of states): 1.7 min on 16 vCPUs (AMD EPYC).", "Together these used 3.2 vCPU-hours."]}}